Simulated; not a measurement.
{"formula": "Lu5GaS9", "space_group": "P-1", "property": "spin–orbit splittings at the band edges", "method": {"name": "r²SCAN with spin–orbit coupling", "program": "dft", "known_error": "In our tests on 11 semiconductors with no atom heavier than tellurium, r²SCAN's split-off energies were typically 5% under the measured ones (in Carrier and Wei, arXiv:cond-mat/0403409), while its gaps are usually too narrow, and its spin splittings have had only one test against measurement (Sakano et al., arXiv:1205.3005)."}, "notes": ["The bands, and so the gap, were made self-consistent with spin–orbit coupling, with no atom moved.", "The crystal has an inversion, which with time reversal keeps every level twofold, so no band's spins are split.", "Coordinates of k are in the reciprocal axes of the conventional cell.", "The remaining notes are on the crystal's structure and ground state.", "The gap in r²SCAN is typically 20 to 30% too narrow, by our tests."], "structure": {"cell": {"a": 7.745, "b": 10.045, "c": 10.147, "alpha": 106.29, "beta": 100.27, "gamma": 101.86}, "sites": [["Lu", "2i", 0.0358, 0.1891, 0.4565], ["Lu", "2i", 0.1375, 0.8537, 0.2227], ["Lu", "2i", 0.2486, 0.4896, 0.0101], ["Lu", "2i", 0.3097, 0.8218, 0.8782], ["Lu", "2i", 0.361, 0.1575, 0.7668], ["Ga", "2i", 0.3772, 0.5978, 0.4747], ["S", "2i", 0.0484, 0.6678, 0.9572], ["S", "2i", 0.0869, 0.9819, 0.8147], ["S", "2i", 0.1396, 0.3217, 0.7359], ["S", "2i", 0.1884, 0.6634, 0.6097], ["S", "2i", 0.2324, 0.0038, 0.4942], ["S", "2i", 0.3258, 0.3508, 0.3996], ["S", "2i", 0.3493, 0.6766, 0.2794], ["S", "2i", 0.418, 0.9923, 0.1545], ["S", "2i", 0.4801, 0.3338, 0.0393]], "relaxed_in": "r²SCAN", "starting_structure": "a measured one from the Crystallography Open Database"}, "values": {"r²SCAN_gap_without_the_coupling_eV": 2.16, "r²SCAN_gap_with_the_coupling_eV": 2.14, "valence_top_at": "Γ", "conduction_bottom_at": "zone-boundary point k = (0, 0.5, −0.5)", "valence_split_off_energy_eV": 0.098, "valence_spin_splitting_meV": 0, "valence_spin_splitting_coefficient_α_eV_Å": 0, "conduction_spin_splitting_meV": 0, "conduction_spin_splitting_coefficient_α_eV_Å": 0}, "ground_state": {"method": "r²SCAN", "program": "dft", "energy_above_hull_meV_per_atom": 0, "magnetic_order": "none"}, "notes_on_the_results": {"notes": ["Without the coupling, the valence edge at Γ has three levels within 140 meV. With it, the second pair of levels there lies 104 meV lower than the first, and the third 186 meV lower. That fits one threefold level which the crystal field has split, with a split-off energy of 98 meV, though the levels' orbitals weren't examined.", "Without the coupling, the conduction edge isn't a threefold level that lies clear of the other bands, so it gets no split-off energy."]}, "run_times": {"this_property": ["r²SCAN+SOC single point with band energies (30 atoms, 12 k-points, with a search for the band edges over many further k-points): 41 s on 16 vCPUs (AMD EPYC)."]}}